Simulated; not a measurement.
{"material": "amorphous Sn₆₀Zn₂₂In₁₂Zr₆ oxide", "family": "amorphous oxide semiconductors", "design": {"base": "Sn", "second": "Zn", "second_percent": 22, "third": "Zr", "third_percent": 6, "fourth": "In", "fourth_percent": 12}, "nominal_atomic_percent": {"In": 4.41, "O": 63.24, "Sn": 22.06, "Zn": 8.09, "Zr": 2.21}, "method": "One cell of this glass, which learned potentials quenched from the melt and DFT then relaxed. One cell's values scatter about the glass's. Springs kept the hot anions from pairing. So fast a quench leaves more disorder than a real glass has, and the composition may really crystallise or unmix. VASP then calculated the cells in r²SCAN+rVV10 at one k-point, without spin. A cell counts as relaxed if no force is over 0.15 eV/Å. A learned potential proposes how the ions follow a strain or a field, and directions in which it slides are pinned. That can leave one cell's modulus a fifth too high. The moduli are Voigt's averages, an upper bound. Neighbours are counted within 1.32 times the cation's usual distance to its three nearest anions, and their means are over the cations. The mean bond length averages each kind of bond's median. The formation energy is from the elements' crystals and molecules, whose runs had their own cutoff and k-meshes, with no correction. The electrons' responses are plain r²SCAN's. ε∞ is from our DFT code, by perturbation theory on a 3×3×3 mesh, with the cells as VASP had relaxed them. The ions' part of κ is VASP's, with Born charges from a finite field at one k-point. The spectrum is VASP's, of independent electrons on a 3×3×3 mesh, with the empty bands raised by HSE06's shift. Tauc's line is fitted where α is 30,000 to 200,000 per cm, and no gap is given where it ends well below the cells' lowest transitions. The index is at 633 nm, from our DFT code's ε∞, with that spectrum's dispersion.", "check_against_measurements": {"summary": "Against measurements on dense films and bulk glasses of oxides and oxynitrides, this method's mean error, and its root-mean-square error in a change, were: density 1% low and 5% (45 cases); Young's modulus 18% low and 21% (29 cases); index 1% high and 3% (34 cases); dielectric constant κ 3% low and 37% (76 cases); Tauc gap 13% low and 23% (31 cases, and 1 with no value). Over amorphous materials of all sorts, they were 1% high and 2% for 50 bond lengths, and 1% high and 13% for 53 coordination numbers. No formation energy or thermal conductivity was compared. Those cases had ε∞ from VASP's finite field at one k-point, so the index and κ with our DFT code's ε∞ haven't been compared with measurements.", "properties": {"density": {"bar": "met", "least_change_taken_as_resolved": "12%"}, "Young's modulus": {"bar": "missed, with an error in a change of 21% (23% among films), against a bar of 11% and 64% for predicting no change", "least_change_taken_as_resolved": "26%"}, "refractive index": {"bar": "missed, with an error in a change of 4.1% among films, against a bar of 3.5% and 19% for predicting no change", "least_change_taken_as_resolved": "7%"}, "dielectric constant κ": {"bar": "missed, with an error in a change of 37% (45% among films), against a bar of 15% and 90% for predicting no change", "least_change_taken_as_resolved": "57%"}, "mean bond length": {"bar": "missed, with an error in a change of 2.7% among films, against a bar of 2% and 22% for predicting no change", "least_change_taken_as_resolved": "4%"}, "mean coordination number": {"bar": "missed, with an error in a change of 13% (15% among films), against a bar of 10% and 69% for predicting no change", "least_change_taken_as_resolved": "17%"}}}, "atoms_in_the_cell": {"In": 4, "O": 62, "Sn": 22, "Zn": 8, "Zr": 2}, "density_g_per_cm3": 6.472, "youngs_modulus_gpa": 140.017, "mean_coordination": 5.694, "mean_bond_length_angstrom": 2.089, "formation_energy_ev_per_atom": -1.849, "static_dielectric_constant": 14.801, "refractive_index": 2.138, "bulk_modulus_gpa": 130.353, "shear_modulus_gpa": 52.997, "electronic_dielectric_constant": 4.354, "hse06_gap_between_levels_at_gamma_ev": 2.534, "failures": [], "structure_from_the_learned_potential": {"cubic_cell_side_angstrom": 10.711, "positions_angstrom": {"In": [[2.47, 4.357, 1.448], [1.735, 1.298, 3.716], [1.254, 3.377, 6.55], [0.161, 1.885, 0.813]], "O": [[8.147, 0.262, 4.396], [9.743, 10.292, 6.749], [5.759, 4.398, 3.022], [5.759, 9.572, 4.631], [9.373, 0.757, 1.784], [0.692, 7.321, 5.983], [5.478, 2.15, 4.845], [1.211, 0.853, 9.936], [1.442, 3.293, 10.586], [0.033, 2.219, 4.9], [5.369, 8.651, 10.127], [6.834, 3.832, 0.461], [4.003, 5.885, 0.785], [2.65, 2.52, 5.175], [1.091, 3.065, 2.606], [1.097, 5.841, 0.554], [3.758, 2.774, 2.625], [10.377, 4.467, 7.578], [5.516, 4.475, 5.89], [7.693, 1.946, 7.136], [3.156, 7.183, 8.241], [1.856, 0.426, 1.799], [2.274, 8.429, 10.665], [10.372, 9.336, 9.207], [2.093, 1.614, 7.563], [4.605, 3.117, 8.199], [3.116, 10.596, 4.576], [6.006, 7.181, 6.714], [6.348, 6.714, 4.132], [6.321, 1.307, 9.977], [7.547, 9.55, 1.713], [4.593, 8.252, 2.347], [9.408, 4.578, 9.936], [0.199, 10.255, 3.983], [4.951, 0.6, 7.205], [9.472, 3.42, 1.606], [3.618, 7.417, 5.478], [7.847, 7.395, 9.196], [7.683, 9.86, 9.879], [6.454, 1.283, 2.05], [5.277, 5.914, 8.808], [7.207, 4.186, 8.378], [8.837, 8.38, 4.319], [0.357, 6.859, 8.93], [4.09, 3.291, 0.066], [2.22, 4.186, 8.389], [0.423, 5.002, 4.716], [3.816, 0.474, 9.672], [9.115, 6.97, 0.674], [8.341, 3.103, 4.554], [6.674, 6.426, 1.136], [8.667, 5.303, 3.101], [8.676, 7.602, 6.803], [6.983, 9.634, 7.282], [10.518, 8.949, 1.536], [3.265, 5.4, 3.31], [8.179, 5.287, 6.148], [10.219, 1.946, 7.499], [1.773, 9.746, 7.194], [2.894, 5.006, 5.926], [2.109, 8.008, 3.482], [9.141, 1.727, 10.015]], "Sn": [[0.261, 7.706, 0.066], [7.215, 4.87, 4.476], [5.136, 6.363, 2.464], [3.933, 8.87, 4.108], [3.91, 7.28, 10.083], [0.535, 0.264, 8.165], [5.786, 2.43, 6.804], [5.429, 2.859, 1.522], [7.302, 6.111, 7.802], [9.178, 9.819, 2.937], [8.664, 9.077, 8.193], [0.662, 4.922, 9.438], [7.334, 8.115, 0.322], [9.083, 1.396, 5.725], [10.046, 3.718, 3.514], [8.887, 3.105, 8.564], [2.952, 2.368, 9.272], [4.292, 6.099, 6.951], [7.135, 8.367, 5.45], [1.963, 6.395, 4.655], [7.799, 0.755, 0.525], [8.416, 5.052, 1.027]], "Zn": [[6.296, 0.639, 3.929], [1.362, 9.414, 2.515], [5.584, 4.145, 9.614], [2.53, 10.362, 0.123], [10.552, 8.984, 5.424], [9.991, 5.968, 6.245], [1.462, 7.939, 7.728], [3.165, 0.298, 6.489]], "Zr": [[4.043, 3.687, 4.456], [5.635, 10.48, 8.938]]}}, "structure_relaxed_by_dft": {"cubic_cell_side_angstrom": 10.695, "positions_angstrom": {"In": [[2.455, 4.356, 1.446], [1.724, 1.292, 3.708], [1.259, 3.384, 6.541], [0.161, 1.871, 0.812]], "O": [[8.126, 0.254, 4.389], [9.722, 10.278, 6.75], [5.755, 4.383, 3.021], [5.742, 9.554, 4.625], [9.35, 0.759, 1.785], [0.707, 7.312, 5.965], [5.477, 2.151, 4.831], [1.211, 0.846, 9.926], [1.428, 3.291, 10.563], [0.027, 2.208, 4.887], [5.362, 8.632, 10.11], [6.838, 3.815, 0.471], [3.981, 5.877, 0.792], [2.641, 2.503, 5.165], [1.094, 3.075, 2.607], [1.086, 5.848, 0.555], [3.746, 2.766, 2.621], [10.358, 4.461, 7.563], [5.507, 4.472, 5.88], [7.681, 1.936, 7.119], [3.158, 7.176, 8.224], [1.849, 0.432, 1.794], [2.271, 8.421, 10.644], [10.35, 9.334, 9.218], [2.088, 1.62, 7.552], [4.58, 3.126, 8.168], [3.11, 10.578, 4.555], [6.003, 7.158, 6.71], [6.344, 6.709, 4.128], [6.334, 1.329, 9.915], [7.531, 9.527, 1.716], [4.605, 8.25, 2.332], [9.384, 4.579, 9.916], [0.199, 10.245, 3.982], [4.944, 0.593, 7.183], [9.457, 3.413, 1.604], [3.623, 7.398, 5.467], [7.827, 7.379, 9.186], [7.669, 9.848, 9.866], [6.42, 1.263, 2.027], [5.273, 5.899, 8.809], [7.19, 4.162, 8.365], [8.823, 8.366, 4.324], [0.346, 6.861, 8.906], [4.088, 3.284, 0.068], [2.226, 4.214, 8.381], [0.423, 4.993, 4.712], [3.823, 0.486, 9.662], [9.098, 6.967, 0.669], [8.323, 3.092, 4.538], [6.655, 6.407, 1.134], [8.662, 5.307, 3.101], [8.683, 7.583, 6.8], [6.972, 9.613, 7.266], [10.498, 8.925, 1.556], [3.269, 5.392, 3.309], [8.171, 5.266, 6.145], [10.204, 1.949, 7.485], [1.762, 9.736, 7.179], [2.893, 4.988, 5.918], [2.115, 7.973, 3.453], [9.136, 1.718, 9.995]], "Sn": [[0.256, 7.715, 0.057], [7.207, 4.86, 4.474], [5.124, 6.352, 2.467], [3.926, 8.851, 4.096], [3.902, 7.263, 10.069], [0.531, 0.27, 8.158], [5.774, 2.42, 6.796], [5.421, 2.867, 1.531], [7.299, 6.09, 7.798], [9.16, 9.796, 2.934], [8.652, 9.058, 8.186], [0.655, 4.928, 9.423], [7.314, 8.1, 0.325], [9.064, 1.389, 5.712], [10.032, 3.713, 3.512], [8.873, 3.098, 8.553], [2.947, 2.377, 9.258], [4.291, 6.077, 6.949], [7.121, 8.354, 5.448], [1.966, 6.381, 4.647], [7.782, 0.761, 0.517], [8.406, 5.051, 1.029]], "Zn": [[6.276, 0.63, 3.913], [1.368, 9.399, 2.517], [5.577, 4.123, 9.602], [2.541, 10.352, 0.128], [10.543, 8.974, 5.427], [9.981, 5.972, 6.237], [1.467, 7.93, 7.712], [3.158, 0.299, 6.471]], "Zr": [[4.038, 3.676, 4.455], [5.628, 10.462, 8.921]]}}, "run_times": ["r²SCAN response to a field in our DFT code, 4 runs (98 to 103 atoms): 26 to 35 s each on one H100."]}